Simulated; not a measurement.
{"formula": "K2InCl5·H2O", "space_group": "Pnma", "property": "electric field gradients and quadrupole couplings", "method": {"name": "r²SCAN", "program": "dft", "known_error": "In our tests on 74 crystals, 83 quadrupole couplings of various elements lay typically 10% from the measured ones, and within 25% four times in five, though small ones can be far off."}, "notes": ["The gradients are for atoms at rest. Vzz is the tensor's principal value of largest size. A coupling is the size of eQVzz/h, for the isotope's tabulated quadrupole moment Q (Stone, IAEA, INDC(NDS)-0833, 2021). A site's number counts its element's sites in the structure's order.", "Spin–orbit coupling is left out, which can move the gradients at and beside In. In our tests it moved some heavy elements' by next to nothing, and Bi's in Bi₂Se₃ by over half.", "Our tests had no ²H. Where water or a CH₃, NH₃ or NH₄ group turns, a measured coupling is an average, and can be far smaller.", "The remaining notes are on the crystal's structure and ground state.", "The gap in r²SCAN is typically 20 to 30% too narrow, by our tests."], "structure": {"cell": {"a": 14.017, "b": 9.55, "c": 7.54}, "sites": [["K", "8d", 0.1522, 0.002, 0.1205], ["In", "4c", 0.3906, 0.25, 0.1911], ["O", "4c", 0.0223, 0.25, 0.4655], ["H", "8d", 0.0424, 0.1677, 0.5333], ["Cl", "4c", 0.2439, 0.25, 0.3782], ["Cl", "4c", 0.2935, 0.25, 0.9108], ["Cl", "4c", 0.4939, 0.25, 0.4662], ["Cl", "8d", 0.1033, 0.4876, 0.6945]], "relaxed_in": "r²SCAN", "starting_structure": "a measured one from the Crystallography Open Database"}, "values": {"sites": {"K": {"Vzz_1e21_V_per_m2": 0.9, "asymmetry": 0.39, "isotope": "39K", "quadrupole_coupling_size_MHz": 1.31, "highest_NQR_line_MHz": 0.673}, "In": {"Vzz_1e21_V_per_m2": -0.94, "asymmetry": 0.19, "isotope": "115In", "quadrupole_coupling_size_MHz": 17.6, "highest_NQR_line_MHz": 2.93}, "O": {"Vzz_1e21_V_per_m2": -15.2, "asymmetry": 0.55, "isotope": "17O", "quadrupole_coupling_size_MHz": 9.43, "highest_NQR_line_MHz": 2.69}, "H": {"Vzz_1e21_V_per_m2": 3.57, "asymmetry": 0.14, "isotope": "2H", "quadrupole_coupling_size_MHz": 0.247, "highest_NQR_line_MHz": 0.194}, "Cl1": {"Vzz_1e21_V_per_m2": 9.97, "asymmetry": 0.1, "Vzz_axis": "towards a neighbouring In", "isotope": "35Cl", "quadrupole_coupling_size_MHz": 19.7, "highest_NQR_line_MHz": 9.86}, "Cl2": {"Vzz_1e21_V_per_m2": 10.3, "asymmetry": 0.04, "Vzz_axis": "towards a neighbouring In", "isotope": "35Cl", "quadrupole_coupling_size_MHz": 20.3, "highest_NQR_line_MHz": 10.1}, "Cl3": {"Vzz_1e21_V_per_m2": 9.63, "asymmetry": 0.05, "Vzz_axis": "towards a neighbouring In", "isotope": "35Cl", "quadrupole_coupling_size_MHz": 19.0, "highest_NQR_line_MHz": 9.52}, "Cl4": {"Vzz_1e21_V_per_m2": 10.4, "asymmetry": 0.27, "Vzz_axis": "at 40° to the line to its nearest atom, an H", "isotope": "35Cl", "quadrupole_coupling_size_MHz": 20.6, "highest_NQR_line_MHz": 10.4}}}, "ground_state": {"method": "r²SCAN", "program": "dft", "energy_above_hull_meV_per_atom": 0, "magnetic_order": "none"}, "notes_on_the_results": {"notes": ["By Löwdin's projections, Cl1's p orbital along the axis of Vzz holds 1.72 electrons, and the two across it 1.93 each on average; Cl2's p orbital along the axis of Vzz holds 1.72 electrons, and the two across it 1.94 each on average; Cl4's p orbital along the axis of Vzz holds 1.71 electrons, and the two across it 1.93 each on average. These counts move charge from anions to cations, so they compare only between sites with like neighbours, and to about 0.03 electron. In our tests such counts followed large changes of a gradient, but not always those of about 10%."]}, "run_times": {"this_property": ["r²SCAN single point with electric field gradients (44 atoms, 36 k-points): 16 s on 16 vCPUs (AMD EPYC).", "r²SCAN single point (44 atoms, 36 k-points): 28 s on 16 vCPUs (AMD EPYC).", "Together these used 12 vCPU-minutes."]}}